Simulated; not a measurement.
{"formula": "Pr2O3", "space_group": "P-3m1", "property": "an insulator's quasiparticle gap, as photoemission measures it", "method": {"name": "G₀W₀, starting from the crystal as relaxed in r²SCAN", "program": "dft", "settings": {"start": "r²SCAN"}, "as_run": ["G₀W₀ from r²SCAN, by the DFT code, on the structure that r²SCAN relaxed in the DFT code, with the screening's full dependence on frequency and without spin–orbit coupling or phonons."], "by_quantity": ["band gap, least direct gap: G₀W₀ from r²SCAN"], "in_general": "One step of many-body perturbation theory corrects a starting functional's band edges for screened exchange and correlation. Excitons, phonons and spin–orbit coupling, which usually lower absorption edges, are left out. Started from r²SCAN it averaged 0.1 eV above 24 simple solids' measured gaps, and started from HSE06 0.3, scattering by 0.2. From r²SCAN, shallow filled d levels left gaps too narrow, by 1.4 eV in CuCl and 0.5 in ZnO, probably partly because our basis is incomplete. The DFT code calculates the quasiparticle levels. Our own scripts extrapolate them in plane waves and k-points, interpolate the corrections onto the crystal's denser bands, and for heavy atoms may estimate spin–orbit coupling from its effect in r²SCAN.", "caveats": ["A structure of 1926 has it in P321. This is the accepted one, in P-3m1.", "Our PAW files hold the 4f electrons of Pr in the core, as those of a trivalent ion, so its 4f moments and levels are left out unless a method treats that shell by name."]}, "notes": ["G₀W₀ from r²SCAN, by the DFT code, on the structure that r²SCAN relaxed in the DFT code, with the screening's full dependence on frequency and without spin–orbit coupling or phonons.", "The 4f electrons of Pr are held in the core, so this is the gap between the other bands, and any 4f level inside it is missed. There is no harder PAW file with that core, so every run has the usual one for Pr."], "values": {"band_gap_by_G₀W₀_from_r²SCAN_in_eV": 5.69, "least_direct_gap_by_G₀W₀_from_r²SCAN_in_eV": 6.07, "excess_of_the_least_direct_gap_over_the_band_gap_by_G₀W₀_from_r²SCAN_in_eV": 0.38}, "structure": {"cell": {"a": 3.895, "c": 6.087}, "sites": [["Pr", "2d", "1/3", "2/3", 0.2475], ["O", "1a", 0, 0, 0], ["O", "2d", "1/3", "2/3", 0.6453]], "relaxed_in": "r²SCAN", "starting_structure": "a calculated one from the Materials Project"}, "notes_on_the_results": {"notes": ["Band gap by G₀W₀: 5.69 eV, indirect, from Γ to K. The least direct gap is 6.07 eV, at K.", "In r²SCAN, G₀W₀'s two edge states lie 4.17 eV apart. With bare exact exchange in place of r²SCAN's exchange and correlation they would lie 13.4 eV apart, so screening takes back 7.7 eV. The quasiparticles' weights Z are 0.76 at the top and 0.83 at the bottom.", "Convergence: 72 k-points, with the screening and the empty bands cut off at 100 eV, give an unconverged 5.23 eV. Extrapolating the mesh, from 36 and 72 points, changes that by 0.00 eV. Extrapolating the basis, by runs with harder PAW files and cutoffs of up to 400 eV on a coarser mesh, and by a remainder that is fitted to higher cutoffs in small cells, changes it by +0.47 eV. The numerical error is about ±0.07 eV, mostly from the basis."], "on_the_method": {"caveats": ["The numerical error is about ±0.07 eV, mostly from the basis."], "uncertainty_of_the_calculation": {"band gap": "0.07 eV"}}}, "run_times": {"this_calculation": ["G₀W₀@r²SCAN quasiparticle energies with their ground state, 6 runs (5 atoms): from 5 s (9 k-points, 202 bands, 100 eV screening cutoff) to 4.8 min (9 k-points, 1,473 bands, 400 eV screening cutoff) on 4 vCPUs (AMD EPYC), summing to 9.1 min.", "r²SCAN single point with band energies (5 atoms, 144 k-points, bands at 12 k-points): 3 s on 4 vCPUs (Intel Xeon).", "Together these used 37 vCPU-minutes."]}}